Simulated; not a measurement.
{"formula": "As2O5", "space_group": "P2_12_12_1", "property": "point defect", "of": {"defect": "interstitial H"}, "method": {"name": "r²SCAN supercell at one k-point, searched from several starting structures in PBEsol, corrected for its size, and set against HSE06's band edges", "program": "VASP 6.6.1, with our DFT code for the band edges and the permittivity, and pydefect 0.10.1 for the correction"}, "notes": ["Charges from +1 to −1 were calculated, in a supercell of 84 atoms whose images lie 9.7 Å apart. There, at one mean-value k-point, away from Γ, VASP relaxed twelve defect structures with PBEsol, and then, with r²SCAN, the best at each charge that the defect held. A relaxation stops, often at its first step in the second functional, once it is predicted to gain under 4 meV more in the first or 8 meV in the second, and that gain is counted. One that runs out of steps may have up to 50 meV left. The size correction (after Kumagai and Oba) uses a static permittivity of 7.9 to 10.5 by axis.", "Only its likeliest places were calculated, so a lower one may have been missed. Only the nearest neighbours are listed, so longer bonds may be left out. HSE06 often makes so wide a gap too narrow, by a few tenths of an eV or, in the widest, by over 2 eV, so levels may lie further from one edge or both than is given, and one just inside the true gap may be missed. The edges' error also passes into the formation energies of charged states, and of those with a shallow or localised carrier.", "The remaining notes are on the crystal's structure and ground state.", "The gap in r²SCAN is typically 20 to 30% too narrow, by our tests."], "caution": "Some of these results are doubtful; see the notes after them.", "structure": {"cell": {"a": 4.643, "b": 8.49, "c": 8.692}, "sites": [["As", "4a", 0.1156, 0.0326, 0.284], ["As", "4a", 0.1221, 0.6528, 0.902], ["O", "4a", 0.0492, 0.0049, 0.4748], ["O", "4a", 0.0965, 0.3161, 0.5408], ["O", "4a", 0.1392, 0.1088, 0.7538], ["O", "4a", 0.1755, 0.52, 0.3306], ["O", "4a", 0.2109, 0.2233, 0.2525]], "relaxed_in": "r²SCAN", "starting_structure": "a measured one from the Crystallography Open Database"}, "values": {"host_band_gap_eV": 3.77, "stable_charges": [1, 0], "further_charges_may_be_stable": true, "transition_levels": [{"charges": "+1/0", "above_valence_band_eV": null, "below_conduction_band_eV": null}], "formation_energy_with_fermi_level_at_valence_band_top_eV": {"+1": -1.84, "0": null, "-1": 6.22}, "formation_energy_with_fermi_level_in_mid_gap_eV": 0.04, "growth_for_these_energies": {"chemical_potentials_from_elements_at_0_K_eV": {"H": -1.16}, "in_equilibrium_with": ["solid AsO₂ from the Materials Project", "solid HAs₃O₆ from the Materials Project"]}, "unpaired_electrons": {"+1": 0, "0": 1}}, "ground_state": {"method": "r²SCAN", "program": "our DFT code", "energy_above_hull_meV_per_atom": 0, "magnetic_order": "none"}, "notes_on_the_results": {"notes": ["Aligned by the mean electrostatic potential, HSE06's valence-band top lies 0.91 eV below r²SCAN's, and its conduction-band bottom 0.38 eV above r²SCAN's, whose gap is 2.48 eV with the supercell's settings. Unless it is said below, a deep level stays put while those edges move, so its depth changes by that edge's shift.", "It isn't known whether the defect can turn negative.", "At a charge of +1, it has 1 O at 0.98 Å. At a charge of 0 the defect has the localised electron. 29% of its orbital is on one As, with 44% in all on five O nearby. The As's 6 bonds to O, of 1.78 to 1.94 Å, lengthen by between 0.02 and 0.23 Å.", "By these energies the crystal can't form from O₂ at 1000 K and 1 bar (−1.10 eV for O), so the growth that needs the least of that gas is taken, whether or not it is the best. From H₂ gas at 1000 K and 1 bar, whatever else that would form, H⁺ costs −2.30 eV with the Fermi level at the valence-band top.", "The following capture's numbers are only for information, and aren't settled, since the energy of one of its two charges isn't. At a charge of 0 the defect can capture a hole from the valence-band top, which frees 3.33 eV. The atoms then move, by 2.2 amu^½ Å in mass-weighted distance, and give 1.28 eV to phonons, so the emission peaks at 2.05 eV. Of that relaxation, 0.34 eV is the correction for the cell's size, mostly for the ions' polarisation beyond it. The motion and its forces are only those within the cell. By the forces that set off that motion, the phonons' mean energy is 79 meV, and so the Huang–Rhys factor is 16. That makes the band 0.75 eV wide at half its height in the cold, and 0.78 eV at 300 K. The two states' parabolas cross 0.83 eV up, which is the classical barrier to capture without light. Any error in HSE06's gap passes into these energies.", "At a charge of 0 the electron is loosely trapped. In our tests such ones came out up to 1.1 eV deeper than in HSE06, so that charge's energy and levels aren't settled.", "These numbers aren't settled, and are only for information. With the Fermi level at the valence-band top, the formation energy came out at 1.49 eV at a charge of 0. A localised carrier's energy is from an orbital of the distorted cell without it, and moves with its band edge from r²SCAN to HSE06. Counted from the valence-band top, the runs put the level (+1/0) at 3.33 eV.", "Steam and hydrogen's other gaseous compounds are counted only as solids at 0 K, so in a crystal that hydrogen reduces easily the true formation energy is higher. With the Fermi level less than 1.84 eV above the valence-band top its energy is below zero, so it would form until it had pushed the Fermi level back."], "on_the_method": {"known_error": "This sort of defect wasn't checked systematically, but donors' levels deeper than 0.1 eV were 0.4 eV from measured ones on average, and anion vacancies' 0.6 eV; formation energies were 0.5 eV off for Schottky and Frenkel pairs, nearly all in halides, and a like calculation of neutral oxygen vacancies was 0.8 eV off."}}, "run_times": {"this_property": ["Our DFT code, r²SCAN single point (28 atoms, 45 k-points): 20 s on 4 vCPUs (Intel Xeon).", "Our DFT code, HSE06 single point (28 atoms, 45 k-points): 86 s on 16 vCPUs (AMD EPYC).", "Our DFT code, r²SCAN single point with band energies (28 atoms, 72 k-points, bands at 4 k-points): 37 s on 4 vCPUs (Intel Xeon).", "Our DFT code, r²SCAN DFPT Γ-point phonons, permittivity and Born charges with their ground state (28 atoms, 54 k-points, further k-points of its own for the field's response): 2.8 min on 16 vCPUs (AMD EPYC).", "pydefect, finite-size charge corrections, 20 runs: 2 to 4 s each on 4 vCPUs (AMD EPYC), summing to 48 s.", "Its runs, timed or not, include those on the perfect crystal, and any on an element, but not those behind its hull of competing phases."]}}